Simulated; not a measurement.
{"formula": "SrF2", "space_group": "Fm-3m", "property": "the electronic and static permittivities, Born charges and optical vibrations at Γ", "method": {"name": "the dielectric response, starting from the crystal as relaxed in r²SCAN", "program": "our DFT code", "run_in": "r²SCAN", "as_run": ["Our DFT code calculated the response to a field and the vibrations at Γ by perturbation theory in r²SCAN, for the relaxed crystal."], "by_quantity": ["birefringence: r²SCAN, of the electrons alone, at long wavelengths; in size", "refractive index: r²SCAN, of the electrons alone, at long wavelengths"], "in_general": "Perturbation theory gives the electronic permittivity and, except in most magnets, the Born charges. Where it can't take the ground state's functional, another stands in. Harmonic vibrations give the ions' part. Against measurements, r²SCAN's electronic permittivity was typically 5% off (HSE06's 2%), at worst 31% high or 66% low, and the top frequency 3%. Across 120 crystals, r²SCAN's static permittivity was typically 4% off below 20, and 21% above. Our DFT code gives the electrons' response and force constants. A repeat uses VASP. Our own scripts take slopes where runs give only forces or Berry phases, impose symmetry and sum rules, find the modes, and apply Gonze and Lee's formulas."}, "notes": ["Our DFT code calculated the response to a field and the vibrations at Γ by perturbation theory in r²SCAN, for the relaxed crystal."], "values": {"electronic_permittivity": 2.16, "static_permittivity": 6.6, "refractive_index": 1.469, "birefringence": 0, "lowest_optical_vibration_at_Γ_in_cm⁻¹": 221, "highest_vibration_at_Γ_without_the_longitudinal_shift_in_cm⁻¹": 288, "highest_vibration_at_Γ_with_the_longitudinal_shift_in_cm⁻¹": 388}, "structure": {"cell": {"a": 5.791}, "sites": [["Sr", "4a", 0, 0, 0], ["F", "8c", 0.25, 0.25, 0.25]], "relaxed_in": "r²SCAN", "starting_structure": "a measured one from the Crystallography Open Database"}, "notes_on_the_results": {"notes": ["Electronic permittivity ε∞, with the ions held: 2.16. Well below the gap and above the vibrations, the mean gives a refractive index of 1.469.", "Born charges in e, as means over directions: Sr +2.39, F −1.20.", "Static permittivity, with the ions free and the cell held: 6.64. The ions' part comes from the vibration at 221 cm⁻¹, whose kinetic energy is 70% F and 30% Sr.", "Optical vibrations at Γ, without the longitudinal shift, in cm⁻¹: 221* (×3), 288 (×3). Those marked * are infrared-active. The lowest one's kinetic energy is 70% F and 30% Sr, and the highest one's 100% F. With the field that a long polar wave brings, the highest frequency in any direction is 388 cm⁻¹, and that vibration's kinetic energy is 70% F and 30% Sr."]}, "run_times": {"this_calculation": ["Our DFT code, r²SCAN DFPT Γ-point phonons, permittivity and Born charges with their ground state (3 atoms, 6×6×6 k-mesh): 10 s on 4 vCPUs (Intel Xeon)."]}}